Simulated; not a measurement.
{"formula": "BaAu6Sn2", "space_group": "P4/mmm", "property": "band gap", "method": {"name": "HSE06, without phonons or spin–orbit coupling", "program": "dft", "known_error": "In our tests HSE06 closed several narrow gaps, of up to 0.3 eV, and an optical one of 0.75 eV. A zero can also be false where the real crystal has a lower symmetry."}, "structure": {"cell": {"a": 4.859, "c": 8.659}, "sites": [["Ba", "1a", 0, 0, 0], ["Au", "1b", 0, 0, 0.5], ["Au", "1d", 0.5, 0.5, 0.5], ["Au", "4i", 0, 0.5, 0.3184], ["Sn", "2h", 0.5, 0.5, 0.1689]], "relaxed_in": "r²SCAN", "starting_structure": "a guess, made by putting other elements into a known structure and scaling its cell"}, "values": {"band_gap_eV": 0.0, "band_gap_with_spin_orbit_eV": null}, "ground_state": {"method": "r²SCAN", "program": "dft", "energy_above_hull_meV_per_atom": 52, "band_gap_eV": 0.0, "band_gap_with_spin_orbit_eV": 0.0, "magnetic_order": "none"}, "notes_on_the_results": {"notes": ["HSE06 with spin–orbit coupling wasn't run, since so plain a metal would have no gap with it either."]}, "run_times": {"this_property": ["HSE06 single point with band energies (9 atoms, 64 k-points, bands at 7 k-points): 23 s on 16 vCPUs (AMD EPYC)."]}}